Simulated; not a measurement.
{"material": "amorphous SiO₂/largely crystalline HfO₂ with an oxide layer of 75% Ac and 25% Y", "family": "dipole layers between amorphous silica and largely crystalline hafnia", "design": {"dopant": "Y", "codopant": "Ac", "share": 75}, "added_cations_1e14_per_cm2": {"Ac": 5.44, "Y": 1.81}, "method": "Learned potentials made this structure. NEP89 quenched the two films, and PET-MAD relaxed them, and then, with every mass set to 25 u, melted the middle of the stack at 5000 K, held it at 3200 K for 4.5 ps, cooled it to 1400 K in 9 ps and then to 100 K, and relaxed it. r²SCAN at 500 eV (PAW, Γ point, dipole correction) then relaxed it for up to 12 steps, towards 0.12 eV/Å. Atoms tagged 0 stayed where the potentials put them, and those tagged 2 moved as one body. The undoped stacks' and crystalline oxides' values were calculated beforehand in the DFT code, with the same PAW files. A threshold shift is the vacuum step of a blank, which is the same stack with a layer of HfO₂, less this stack's.", "check_against_measurements": "This method missed its check: for six elements, differences between mean shifts were 0.32 V off, where 0.25 was allowed and predicting no change gives 0.44. That supports a large change's direction, and not its size. The other quantities are unchecked. No measured shift was compared for Ac. Measured with Y alone, in other stacks: −0.14 V for 0.1 nm of its oxide, and −0.22 V for 0.7 nm (Zheng et al., IEEE Transactions on Electron Devices, 2022).", "limits": "There is no silicon channel, gate metal or fixed charge, and the layer was put at the interface by hand. The potentials have no explicit long-range electrostatics. PET-MAD's energies favour large dipoles more than r²SCAN's do, so it probably exaggerates differences between layers. The slab's free faces can set its gap. The melt's height is fixed by an assumed volume for each oxide, which the added thickness mostly repeats.", "note": "This is one small glass. Its step scatters from glass to glass by 0.6 to 1.2 V, depending on the layer, so only the mean of many is a prediction. A state's shares are as the DFT code divides it among the atoms, and another division would give other shares.", "zero_of_the_shifts": "The blank only adds HfO₂ to HfO₂, which should shift nothing, yet its vacuum step lies 0.26 ± 0.05 V from that of the stack with no layer, for an unknown cause. So the zero of these shifts is unsure by about that much, and those from the blank were mostly more negative than the measured ones.", "threshold_shift_of_all_cells_V": {"mean": -0.555, "standard_error": 0.07, "cells": 128, "mean_from_the_stack_with_no_layer": -0.291}, "r2SCAN": {"vacuum_step_hafnia_less_silica_eV": -2.635, "slab_gap_eV": 2.749, "highest_filled_state_shares": {"O": 0.95, "Si": 0.03, "Hf": 0.0, "Ac": 0.02, "Y": 0.0}, "lowest_empty_state_shares": {"O": 0.4, "Si": 0.0, "Hf": 0.6, "Ac": 0.0, "Y": 0.0}, "threshold_shift_V": 0.958, "largest_force_left_eV_per_angstrom": 0.076, "dopants": {"Ac": {"effective_coordination_number": 5.7, "oxygen_bond_angstrom": 2.534, "share_of_its_oxygens_on_Si": 0.65, "share_of_its_oxygens_on_Hf": 0.48}, "Y": {"effective_coordination_number": 5.95, "oxygen_bond_angstrom": 2.312, "share_of_its_oxygens_on_Si": 1.0, "share_of_its_oxygens_on_Hf": 0.1}}, "Si_O_Si_bridges": 37, "oxygens_on_one_Si": 22, "O_O_bonds": 0}, "structure_from_the_learned_potentials": {"cell_angstrom": [10.5, 10.5, 30.0], "elements": "O O O O Si O O Si Si Si O O Si O O O O Si Si O O O O O Si Si O Si O O O O O Si Si Si O Si Si Si Si O O O O O O Si O O O O O O O O O O Si Si Si O O Si O O Si O O O Si O O O Hf O O Hf O O O Hf O O Hf O Hf Hf O O O O Hf Hf Hf O O O Hf Hf O O O O O O O Hf Hf Hf Hf O O Hf Hf O O O O Hf O O Hf Hf O Hf O Hf O O O Hf O O O O O O Hf O O O O O O Ac O O Y Ac O O O O O O O Y Ac Ac Ac O Ac O", "tags": "01001011111001110110111010011010100000000111001001101010000100000110111021211212122221222112111221122222221111111222111112112112121212122222121111111111111111111111", "positions_angstrom": [[6.782, 2.084, 7.721], [8.444, 8.965, 10.901], [2.41, 1.189, 8.518], [6.141, 0.869, 5.481], [1.179, 6.156, 12.546], [6.708, 7.78, 6.75], [6.71, 4.298, 11.164], [8.91, 10.273, 11.696], [0.242, 4.567, 9.857], [5.451, 5.152, 11.759], [6.385, 5.28, 15.207], [4.824, 8.987, 5.602], [7.979, 6.825, 7.168], [8.61, 4.887, 12.9], [5.904, 6.423, 12.668], [0.894, 5.519, 11.05], [10.348, 5.186, 8.403], [2.522, 2.291, 9.835], [7.782, 7.789, 9.94], [9.706, 1.882, 8.124], [1.12, 3.193, 9.841], [5.817, 7.975, 14.96], [8.176, 6.445, 10.784], [5.014, 4.557, 7.918], [4.956, 9.203, 15.577], [10.426, 5.354, 6.788], [1.465, 5.712, 6.336], [8.198, 4.938, 11.356], [2.65, 6.675, 12.853], [2.702, 5.34, 8.614], [9.328, 4.047, 10.548], [10.083, 3.88, 6.231], [8.012, 0.666, 12.672], [9.359, 0.531, 8.958], [7.016, 2.098, 6.108], [4.957, 0.007, 6.209], [5.346, 5.989, 5.66], [6.513, 0.741, 8.578], [1.21, 9.049, 8.242], [5.143, 7.518, 6.269], [9.977, 2.309, 6.577], [2.3, 9.192, 9.452], [3.531, 8.436, 15.945], [8.647, 8.636, 14.17], [9.336, 6.486, 6.292], [7.905, 10.429, 8.597], [2.629, 1.558, 11.28], [2.366, 6.455, 7.487], [0.948, 1.643, 6.242], [6.228, 8.095, 9.805], [5.86, 0.785, 10.04], [7.331, 5.355, 7.357], [0.033, 7.279, 12.877], [8.602, 1.874, 5.768], [4.674, 5.776, 10.439], [1.222, 7.476, 8.032], [6.362, 3.542, 5.708], [3.753, 7.246, 7.133], [2.174, 0.802, 6.922], [0.428, 5.277, 15.258], [5.979, 4.816, 6.638], [10.334, 9.829, 8.517], [5.356, 10.391, 7.807], [4.13, 4.898, 9.234], [1.809, 9.721, 6.894], [3.748, 3.372, 9.755], [5.661, 4.018, 15.877], [3.577, 0.885, 6.102], [9.493, 0.85, 10.559], [4.859, 10.449, 14.527], [10.177, 8.672, 13.657], [8.545, 7.534, 8.487], [7.606, 5.496, 22.692], [8.998, 3.804, 19.776], [2.354, 6.615, 22.989], [2.314, 7.318, 20.758], [10.278, 9.935, 12.589], [9.356, 1.363, 22.99], [9.455, 6.855, 20.797], [7.604, 8.022, 22.5], [1.66, 1.823, 14.388], [4.104, 4.031, 24.089], [4.096, 2.775, 22.506], [5.855, 7.988, 24.452], [2.354, 1.366, 22.99], [0.502, 3.938, 16.233], [5.856, 6.614, 22.984], [4.104, 9.28, 24.087], [2.357, 5.181, 24.519], [6.079, 9.131, 20.024], [0.682, 8.882, 14.895], [0.602, 8.021, 22.503], [7.612, 7.809, 20.361], [9.503, 0.355, 18.885], [4.294, 2.814, 20.452], [5.858, 5.179, 24.512], [0.603, 2.772, 22.508], [6.154, 3.915, 20.357], [5.632, 0.145, 18.814], [5.856, 1.364, 22.989], [9.356, 2.736, 24.46], [2.352, 7.988, 24.458], [5.855, 10.428, 24.515], [2.356, 10.43, 24.516], [4.104, 0.249, 22.697], [7.604, 2.772, 22.505], [5.777, 6.744, 20.879], [1.63, 8.38, 16.511], [7.588, 2.523, 20.409], [2.328, 0.8, 18.709], [4.148, 8.04, 20.246], [9.472, 0.498, 16.913], [7.418, 6.486, 18.848], [0.605, 9.277, 24.087], [7.606, 9.276, 24.086], [9.356, 10.426, 24.517], [7.512, 1.114, 18.877], [8.96, 9.026, 19.511], [4.061, 4.256, 15.436], [0.628, 1.718, 16.128], [3.676, 9.758, 19.259], [7.606, 0.247, 22.698], [0.388, 3.054, 20.33], [5.64, 5.464, 19.13], [9.354, 7.985, 24.455], [0.541, 8.139, 20.215], [0.958, 4.612, 19.329], [7.607, 4.03, 24.085], [0.85, 10.05, 19.734], [9.354, 5.179, 24.514], [3.811, 4.515, 19.678], [0.606, 4.028, 24.092], [2.328, 1.97, 20.618], [5.854, 2.739, 24.457], [9.562, 2.009, 14.768], [0.606, 0.245, 22.697], [0.607, 5.494, 22.698], [2.354, 2.739, 24.462], [9.357, 6.613, 22.985], [4.096, 8.024, 22.503], [9.373, 1.472, 20.84], [4.104, 5.498, 22.697], [5.825, 1.402, 20.875], [0.398, 1.888, 18.683], [0.718, 7.557, 18.253], [10.425, 2.443, 12.694], [6.084, 2.544, 15.368], [4.304, 6.892, 18.653], [4.321, 6.271, 14.244], [2.713, 4.544, 17.543], [0.831, 4.912, 13.68], [2.365, 2.222, 17.184], [4.49, 4.285, 12.716], [1.613, 6.258, 15.881], [1.564, 10.312, 17.079], [4.3, 1.68, 18.77], [5.68, 9.887, 16.946], [7.737, 6.569, 14.13], [4.387, 9.438, 10.285], [7.66, 0.585, 15.073], [3.928, 2.111, 13.67], [9.494, 5.957, 15.555], [9.542, 5.564, 18.161], [5.663, 4.286, 17.498]]}, "structure_after_r2SCAN": {"cell_angstrom": [10.5, 10.5, 30.0], "elements": "O O O O Si O O Si Si Si O O Si O O O O Si Si O O O O O Si Si O Si O O O O O Si Si Si O Si Si Si Si O O O O O O Si O O O O O O O O O O Si Si Si O O Si O O Si O O O Si O O O Hf O O Hf O O O Hf O O Hf O Hf Hf O O O O Hf Hf Hf O O O Hf Hf O O O O O O O Hf Hf Hf Hf O O Hf Hf O O O O Hf O O Hf Hf O Hf O Hf O O O Hf O O O O O O Hf O O O O O O Ac O O Y Ac O O O O O O O Y Ac Ac Ac O Ac O", "tags": "01001011111001110110111010011010100000000111001001101010000100000110111021211212122221222112111221122222221111111222111112112112121212122222121111111111111111111111", "positions_angstrom": [[6.782, 2.084, 7.721], [8.435, 8.945, 10.864], [2.41, 1.189, 8.518], [6.141, 0.869, 5.481], [1.196, 6.119, 12.392], [6.708, 7.78, 6.75], [6.7, 4.258, 11.001], [8.94, 10.238, 11.632], [0.27, 4.503, 9.804], [5.455, 5.083, 11.664], [6.428, 5.152, 15.116], [4.824, 8.987, 5.602], [7.979, 6.825, 7.168], [8.565, 4.734, 12.787], [5.932, 6.32, 12.595], [0.931, 5.505, 10.914], [10.348, 5.186, 8.403], [2.575, 2.254, 9.815], [7.748, 7.782, 9.919], [9.706, 1.882, 8.124], [1.145, 3.124, 9.878], [5.882, 7.855, 14.777], [8.163, 6.439, 10.78], [5.014, 4.557, 7.918], [4.937, 9.039, 15.326], [10.426, 5.354, 6.788], [1.465, 5.712, 6.336], [8.177, 4.899, 11.233], [2.648, 6.655, 12.734], [2.702, 5.34, 8.614], [9.328, 4.017, 10.455], [10.083, 3.88, 6.231], [8.074, 0.661, 12.612], [9.359, 0.531, 8.958], [7.016, 2.098, 6.108], [4.957, 0.007, 6.209], [5.346, 5.989, 5.66], [6.513, 0.741, 8.578], [1.21, 9.049, 8.242], [5.143, 7.518, 6.269], [9.977, 2.309, 6.577], [2.257, 9.196, 9.466], [3.549, 8.209, 15.662], [8.648, 8.555, 14.026], [9.336, 6.486, 6.292], [7.905, 10.429, 8.597], [2.835, 1.426, 11.179], [2.366, 6.455, 7.487], [0.948, 1.643, 6.242], [6.203, 8.094, 9.793], [5.888, 0.841, 10.038], [7.331, 5.355, 7.357], [0.004, 7.194, 12.694], [8.602, 1.874, 5.768], [4.672, 5.797, 10.408], [1.222, 7.476, 8.032], [6.362, 3.542, 5.708], [3.753, 7.246, 7.133], [2.174, 0.802, 6.922], [0.46, 5.194, 15.04], [5.979, 4.816, 6.638], [10.334, 9.829, 8.517], [5.356, 10.391, 7.807], [4.13, 4.898, 9.234], [1.809, 9.721, 6.894], [3.754, 3.376, 9.739], [5.638, 3.867, 15.651], [3.577, 0.885, 6.102], [9.511, 0.854, 10.541], [4.806, 10.264, 14.272], [10.166, 8.575, 13.487], [8.545, 7.534, 8.487], [7.558, 5.265, 22.381], [8.937, 3.544, 19.452], [2.306, 6.384, 22.678], [2.279, 7.089, 20.473], [10.307, 9.857, 12.478], [9.308, 1.133, 22.679], [9.406, 6.614, 20.515], [7.556, 7.792, 22.189], [1.504, 1.727, 14.203], [4.056, 3.801, 23.778], [4.048, 2.544, 22.194], [5.806, 7.757, 24.14], [2.306, 1.136, 22.679], [0.484, 3.872, 16.026], [5.808, 6.383, 22.672], [4.055, 9.05, 23.776], [2.309, 4.95, 24.207], [6.044, 8.885, 19.736], [0.71, 8.742, 14.692], [0.553, 7.791, 22.191], [7.572, 7.564, 20.048], [9.463, 0.082, 18.587], [4.245, 2.599, 20.145], [5.809, 4.949, 24.201], [0.554, 2.542, 22.196], [6.113, 3.664, 20.084], [5.579, -0.065, 18.567], [5.807, 1.134, 22.677], [9.307, 2.506, 24.149], [2.304, 7.758, 24.147], [5.806, 10.198, 24.204], [2.307, 10.2, 24.205], [4.056, 0.019, 22.385], [7.556, 2.541, 22.193], [5.73, 6.506, 20.594], [1.649, 8.195, 16.258], [7.549, 2.275, 20.084], [2.296, 0.602, 18.423], [4.109, 7.807, 19.925], [9.513, 0.111, 16.658], [7.363, 6.255, 18.556], [0.556, 9.046, 23.776], [7.557, 9.046, 23.774], [9.307, 10.196, 24.206], [7.476, 0.88, 18.553], [8.932, 8.761, 19.229], [4.05, 4.174, 15.24], [0.569, 1.568, 15.914], [3.644, 9.54, 18.998], [7.557, 0.016, 22.387], [0.33, 2.81, 20.018], [5.614, 5.223, 18.864], [9.306, 7.755, 24.144], [0.496, 7.9, 19.901], [0.907, 4.376, 19.088], [7.558, 3.8, 23.774], [0.809, 9.809, 19.448], [9.306, 4.949, 24.203], [3.775, 4.33, 19.473], [0.557, 3.798, 23.78], [2.278, 1.74, 20.352], [5.806, 2.509, 24.145], [9.403, 2.004, 14.826], [0.557, 0.015, 22.386], [0.559, 5.264, 22.387], [2.305, 2.508, 24.151], [9.309, 6.382, 22.674], [4.048, 7.794, 22.191], [9.305, 1.225, 20.565], [4.056, 5.267, 22.386], [5.779, 1.151, 20.577], [0.322, 1.638, 18.394], [0.72, 7.33, 17.98], [10.107, 2.524, 12.656], [6.006, 2.404, 15.098], [4.283, 6.666, 18.344], [4.294, 6.178, 14.113], [2.691, 4.431, 17.298], [0.83, 4.839, 13.473], [2.298, 2.093, 17.0], [4.478, 4.227, 12.603], [1.694, 6.129, 15.611], [1.646, 10.124, 16.809], [4.265, 1.469, 18.486], [5.614, 9.731, 16.707], [7.708, 6.501, 13.993], [4.342, 9.528, 10.334], [7.585, 0.406, 14.959], [3.84, 1.995, 13.485], [9.552, 5.92, 15.345], [9.496, 5.336, 17.832], [5.62, 4.009, 17.294]]}, "run_times": ["melt and quench of 2 cells with the learned potential PET-MAD, 64 runs (164 atoms): 2,298 to 8,428 s each on 4 vCPUs (AMD EPYC, Intel Xeon).", "r²SCAN relaxation, 128 runs (164 atoms): 363 to 3,059 s each on 16 vCPUs (AMD EPYC, Intel Xeon).", "HSE06 single point, 4 runs (164 atoms): 1,008 to 1,417 s each on 16 vCPUs (AMD EPYC, Intel Xeon)."]}